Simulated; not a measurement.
{"formula": "La3Sc2Se7", "space_group": "C2/m", "property": "plasma frequency and Fermi velocity", "method": {"name": "r²SCAN+rVV10", "program": "The DFT code and BoltzTraP2 26.3.1", "known_error": "In our tests on 28 metals, its plasma frequencies missed the measured ones by 13% in the median and were mostly too high, most of all in the magnets Fe and FeSn, at 1.7 and 2.6 times the measured."}, "notes": ["BoltzTraP2 interpolated the bands from 514 irreducible k-points. The sums over the Fermi surface are at 300 K, without spin–orbit coupling. The plasma frequency is Drude's, unscreened. All electrons are taken to have one mean free path λ, which isn't calculated. Correlations that make electrons heavier are left out."], "values": {"plasma_frequency_eV": 1.76, "rms_fermi_velocity_1e5_m_per_s": 4.67, "resistivity_times_mean_free_path_1e-16_ohm_m2": 74.6, "lowest_plasma_frequency_eV": 0.67, "highest_plasma_frequency_eV": 2.67, "resistivity_times_mean_free_path_along_best_axis_1e-16_ohm_m2": 33.7, "resistivity_times_mean_free_path_along_worst_axis_1e-16_ohm_m2": 472}, "structure": {"cell": {"a": 13.148, "b": 4.06, "c": 12.274, "beta": 106.1}, "sites": [["La", "2a", 0, 0, 0], ["La", "4i", 0.3084, 0, 0.216], ["Sc", "4i", 0.1122, 0, 0.4344], ["Se", "2d", 0, 0.5, 0.5], ["Se", "4i", 0.0222, 0, 0.7687], ["Se", "4i", 0.2687, 0, 0.6307], ["Se", "4i", 0.332, 0, 0.9407]], "relaxed_in": "r²SCAN+rVV10", "starting_structure": "a calculated one, made by putting other elements into a structure from the Materials Project or the Crystallography Open Database and relaxing it with the learned potential PET-OMat"}, "ground_state": {"method": "r²SCAN+rVV10", "program": "dft", "energy_above_hull_meV_per_atom": 37, "magnetic_order": "none"}, "notes_on_the_results": {"notes": ["The plasma frequency is 2.67 eV along b, 1.33 at 3° from a and 0.67 at 3° from the normal to the ab plane, with a root mean square of 1.76. On their own k-mesh, these sums have 0.14 states per eV and atom at the Fermi level.", "The resistivity times λ is 33.7 × 10⁻¹⁶ Ω m² along b, 119 at 3° from a and 472 at 3° from the normal to the ab plane, with a harmonic mean of 74.6."]}, "run_times": {"this_property": ["r²SCAN+rVV10 single point with band energies, 5 runs (12 atoms, 150 k-points): from 14 s (bands at 69 k-points) to 62 s (bands at 514 k-points) on 16 vCPUs (AMD EPYC), summing to 3.4 min.", "BoltzTraP2, band interpolation and Boltzmann transport, 3 runs (12 atoms, 3 bands): from 2 s (69 irreducible k-points) to 2 s (514 irreducible k-points) on 4 vCPUs (Intel Xeon), summing to 6 s.", "Together these used 54 vCPU-minutes."]}}